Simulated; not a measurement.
{"formula": "TiWCr", "space_group": "I4mm", "property": "magnetic ground state among collinear orders", "method": {"name": "r²SCAN", "program": "dft", "known_error": "On metals of V to Ni other than oxides and halides in our tests, it told rightly whether a magnet has a net moment or is an antiferromagnet in 82 of 96, made strong magnets' net moments 14% too large on average, and gave moments to 13 of 22 that have no magnetic order. Its competing phases and elements may have used any of our builds. Put on one zero, their energies agreed within 0.13 meV per atom in nine of ten, but about one magnetic run in fifty ended in another state."}, "notes": ["The moments are spins alone, and a site's is that within a sphere whose radius is about 0.4 of its atom's shortest bond.", "The values with spin–orbit coupling rest on a further run, with no atom moved and the spins started along c. All the others leave it out.", "Moments that are too large can reverse the polarisation's sign, as they do in iron.", "r²SCAN puts the magnetic metals Cr, Fe and Co too low in energy beside many of their compounds, so one that has been made can seem unstable, most of all where that element is among its competing phases.", "In our tests r²SCAN made most magnetic metals' net moments too large, a few by over half. A weak moment can be several times too large, and even a large one may not be real."], "caution": "Some of these results are doubtful; see the notes after them.", "structure": {"cell": {"a": 3.042, "c": 9.393}, "sites": [["Ti", "2a", 0, 0, 0], ["W", "2a", 0, 0, 0.3141], ["Cr", "2a", 0, 0, 0.6682]], "relaxed_in": "r²SCAN", "starting_structure": "a calculated one from the Alexandria database"}, "values": {"magnetic_order": "ferromagnetic", "kind_of_order_is_decided_in_this_method": false, "net_moment_μB_per_formula_unit": 0.21, "magnetisation_T": 0.056, "site_moments_μB": {"Ti": -0.05, "W": -0.06, "Cr": 0.33}, "spin_polarisation_at_fermi_level_percent": -31, "with_spin_orbit": {"sizes_of_spin_moments_μB": {"Cr": 0.29}, "net_spin_moment_μB_per_formula_unit": 0.18}, "without_it_on_the_same_k_points": {"sizes_of_spin_moments_μB": {"Cr": 0.32}, "net_spin_moment_μB_per_formula_unit": 0.2}, "list_of_orders": [{"order": "parallel spins", "energy_meV_per_magnetic_atom": 0}, {"order": "spins opposed in all of the Cr–Cr pairs at 5.17 Å (0.2 μB on Cr)", "energy_meV_per_magnetic_atom": 3.1}, {"order": "no moments", "energy_meV_per_magnetic_atom": 3.1}]}, "ground_state": {"method": "r²SCAN", "program": "dft", "energy_above_hull_meV_per_atom": 122}, "notes_on_the_results": {"notes": ["By their coarse meshes of k-points, the list's energies can be several meV off.", "The polarisation is averaged over about 0.1 eV, and is negative since it favours the minority spin.", "The magnetic order is undecided, since the lowest states are too close to rank with confidence. The values are for one of them. DFT often gives a metal weak moments that the real one lacks, so this one's may not be real.", "This is the lowest state found from 11 collinear starts. The list's distances and energies, per Cr, are from rougher runs with fewer k-points, on the structure relaxed from parallel spins. With the full k-points, and relaxed only where that promised a gain, the best other state lies 2.5 meV per Cr higher."]}}